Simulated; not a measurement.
{"formula": "NdAu2Ge2", "space_group": "I4/mmm", "property": "surface energy and work function", "of": {"face": "(1 0 3)", "termination": "Au, with Ge at 0.27 Å beneath it as cut"}, "method": {"name": "r²SCAN on a slab", "program": "our DFT code", "known_error": "In our r²SCAN tests, work functions were 0.2 eV too low on average and up to 0.7 (37 faces of 16 crystals), and five elements' mean surface energies within 21% of measurement; compounds' are untested."}, "notes": ["The surface stress is rough: in our test on one face of a metal, it went from 0.8 to 1.9 N/m with the mesh and the thickness.", "The slab is bare and stoichiometric. A learned potential (PET-OMat) chose its cut and starting positions, from which r²SCAN relaxed it, with its middle held. A reconstruction may have been missed, and no other thickness was tried.", "The values leave out spin–orbit coupling.", "The remaining notes are on the crystal's structure and ground state.", "Nd is calculated as trivalent, with its 4f electrons held in the core, so their moment and levels are left out. Its PAW file is pslibrary's, regenerated with an added f projector that was set by agreement with VASP.", "The ground state's values with spin–orbit coupling are our DFT code's without it, plus the changes that VASP finds in r²SCAN, since our DFT code can't add it with our PAW files that hold 4f electrons in the core."], "structure": {"cell": {"a": 4.401, "c": 10.515}, "sites": [["Nd", "2a", 0, 0, 0], ["Au", "4d", 0, 0.5, 0.25], ["Ge", "4e", 0, 0, 0.3841]], "relaxed_in": "r²SCAN", "starting_structure": "a calculated one from the Materials Project", "slab": {"atoms": 30, "thickness_A": 16.5, "surface_cell": {"a": 4.4, "b": 8.72, "gamma": 104.6}}}, "values": {"surface_energy_J_per_m2": 0.63, "work_function_eV": 4.17, "tensile_surface_stress_averaged_over_directions_N_per_m": 1.6, "outer_atoms_move_out_from_slab_middle_A": {"Au": -0.42}}, "ground_state": {"method": "r²SCAN", "program": "our DFT code", "energy_above_hull_meV_per_atom": 10, "magnetic_order_without_4f_moments": "none"}, "notes_on_the_results": {"notes": ["The cut breaks 16.2 Nd–Au (3.43 Å), 10.8 Nd–Ge (3.34 Å), 5.4 Au–Au (3.11 Å), 5.4 Au–Ge (2.61 Å) and 2.7 Ge–Ge (2.44 Å) bonds per nm², for the two new faces together."]}, "run_times": {"this_property": ["The learned potential PET-OMat, first guess at the structure, which DFT may not use (5 atoms): 13 s on 4 vCPUs (AMD EPYC).", "The learned potential PET-OMat, screening and relaxations of candidate slabs, 3 runs (at most 112 atoms): from 39 s (1 face) to 3.5 min (12 faces) on 16 vCPUs, summing to 5.0 min.", "Our DFT code, r²SCAN relaxation in a fixed cell, 4 runs (cell with vacuum): from 35 s (30 atoms, 36 k-points, 6 steps) to 1.9 min (30 atoms, 45 k-points, 6 steps) on 16 vCPUs, summing to 3.9 min.", "Our DFT code, r²SCAN single point, 3 runs: from 86 s (5 atoms, 2,704 k-points) to 6.8 min (30 atoms, 91 k-points, cell with vacuum) on 4 vCPUs (Intel Xeon), summing to 10 min.", "Our DFT code, r²SCAN single point, 5 runs: from 15 s (10 atoms, 1,053 k-points) to 72 s (40 atoms, 65 k-points, cell with vacuum) on 16 vCPUs, summing to 4.2 min.", "Together these used 4.2 vCPU-hours.", "These runs were for 4 cuts of its faces together."]}}